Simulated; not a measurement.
{"series": "Crystals in P6_3/mmc with 2 Cu, 2 P and 2 X in the primitive cell: Hall coefficients", "what_changes": "the element X, and at times its site or the structure's type", "about": "These values are gathered from the members' own records, and the series may have further members that aren't given here. A pair of members is compared in the methods that have both. The methods disagree on it if two put it in opposite orders, each by more than any stated margin, and it's otherwise too close to tell if one is within that margin. Signs are counted likewise. A percentage is null where the mean size is within the margin. Agreement between methods doesn't show that they're right.", "quantities": [{"quantity": "the mean weak-field Hall coefficient at 295 K, for equal mean free paths, in 1e-10 m³/C", "methods_and_checks": ["Plane-wave PAW DFT, on perfect crystals at zero pressure, some of which may really be disordered, or stable only at another pressure or temperature. The main method is r²SCAN. Every method takes the main one's 0 K lattice. The transport is semiclassical, and the scattering isn't calculated: all states are assumed to have equal paths. The mean is a third of the Hall tensor's trace, and is negative for electrons. Our Hall coefficients missed their lab check, which was fixed beforehand for equal paths. In 15 nonmagnetic compounds at room temperature, two of them silicides and none an aluminide, the main method's differed from the measured ones by a median 59%, with one sign wrong, and 5 of 14 elements' signs were wrong too. For equal times the compounds' differed by 57%, with no sign wrong. With the phonons' own scattering they differed by 39%, with no sign wrong, in the 14 that gave a value. Most of the measurements are of films or were read off figures, and three doubtful ones were left out. Other studies of three of our worst misses, which we looked for only afterwards, differ from those used by up to tenfold and lie nearer to ours, so these figures may overstate our errors up to twofold."], "members": [{"member": "CaCuP (P6_3/mmc)", "note": "In r²SCAN its Fermi surface is small, so a slight shift of its bands or slight doping could change these values greatly. It has a gap, or nearly one, in LAK and HSE06, so it may be no metal. A hybrid's coarse mesh can open a false gap. For a field along at least one axis, the Hall coefficient's sign depends on the scattering. In r²SCAN its bands' parts of the mean Hall coefficient for equal paths nearly cancel, so unequal scattering could change even its sign. In r²SCAN its ρλ differs 2.2-fold between directions, so a polycrystal's Hall coefficient can lie far from this mean. There's no value in LAK and HSE06.", "r²SCAN": 116.0, "PBEsol": -42.5}, {"member": "SrCuP (P6_3/mmc)", "note": "In r²SCAN and r²SCAN with spin–orbit coupling its Fermi surface is small, so a slight shift of its bands or slight doping could change these values greatly. It has a gap, or nearly one, in LAK and HSE06, so it may be no metal. A hybrid's coarse mesh can open a false gap. The mean Hall coefficient's sign depends on the scattering: r²SCAN's for equal paths is the opposite of that for equal times, and so may be wrong. In r²SCAN its bands' parts of the mean Hall coefficient for equal paths nearly cancel, so unequal scattering could change even its sign. In r²SCAN its ρλ differs 3.3-fold between directions, so a polycrystal's Hall coefficient can lie far from this mean. There's no value in LAK and HSE06.", "r²SCAN": -9.31, "PBEsol": -21.9, "r²SCAN with spin–orbit coupling": -19.0}, {"member": "BaCuP (P6_3/mmc)", "note": "In HSE06 its Fermi surface is small, so a slight shift of its bands or slight doping could change these values greatly. The mean Hall coefficient's sign depends on the scattering: r²SCAN's for equal paths is the opposite of that for equal times, and so may be wrong. In r²SCAN its bands' parts of the mean Hall coefficient for equal paths nearly cancel, so unequal scattering could change even its sign. In r²SCAN its ρλ differs 2-fold between directions, so a polycrystal's Hall coefficient can lie far from this mean.", "r²SCAN": -20.2, "PBEsol": -11.4, "LAK": -30.4, "HSE06": -142.0, "r²SCAN with spin–orbit coupling": -21.3}], "agreement": {"margin": 0.05, "all methods": {"on_each_member's_sign": {"agree": 2, "disagree": 1}, "on_each_pair's_order": {"agree": 0, "disagree": 3}}, "PBEsol against r²SCAN": {"on_each_member's_sign": {"agree": 2, "disagree": 1}, "on_each_pair's_order": {"agree": 0, "disagree": 3}, "mean_difference": -54.1, "mean_absolute_difference_as_percent_of_the_mean_size": 123.6, "mean_absolute_difference_in_changes_between_members_as_percent_of_their_mean_size": 122.8}, "r²SCAN with spin–orbit coupling against r²SCAN": {"on_each_member's_sign": {"agree": 2, "disagree": 0}, "on_each_pair's_order": {"agree": 1, "disagree": 0}, "mean_difference": -5.4, "mean_absolute_difference_as_percent_of_the_mean_size": 36.6, "mean_absolute_difference_in_changes_between_members_as_percent_of_their_mean_size": 78.9}}}, {"quantity": "the mean weak-field Hall coefficient at 295 K, for equal relaxation times, in 1e-10 m³/C", "methods_and_checks": ["Plane-wave PAW DFT, on perfect crystals at zero pressure, some of which may really be disordered, or stable only at another pressure or temperature. The main method is r²SCAN. Every method takes the main one's 0 K lattice. The transport is semiclassical, and the scattering isn't calculated: all states are assumed to have equal times. The mean is a third of the Hall tensor's trace, and is negative for electrons. Our Hall coefficients missed their lab check, which was fixed beforehand for equal paths. In 15 nonmagnetic compounds at room temperature, two of them silicides and none an aluminide, the main method's differed from the measured ones by a median 59%, with one sign wrong, and 5 of 14 elements' signs were wrong too. For equal times the compounds' differed by 57%, with no sign wrong. With the phonons' own scattering they differed by 39%, with no sign wrong, in the 14 that gave a value. Most of the measurements are of films or were read off figures, and three doubtful ones were left out. Other studies of three of our worst misses, which we looked for only afterwards, differ from those used by up to tenfold and lie nearer to ours, so these figures may overstate our errors up to twofold."], "members": [{"member": "CaCuP (P6_3/mmc)", "note": "In r²SCAN its Fermi surface is small, so a slight shift of its bands or slight doping could change these values greatly. It has a gap, or nearly one, in LAK and HSE06, so it may be no metal. A hybrid's coarse mesh can open a false gap. For a field along at least one axis, the Hall coefficient's sign depends on the scattering. In r²SCAN its bands' parts of the mean Hall coefficient for equal paths nearly cancel, so unequal scattering could change even its sign. In r²SCAN its ρλ differs 2.2-fold between directions, so a polycrystal's Hall coefficient can lie far from this mean. There's no value in LAK and HSE06.", "r²SCAN": 929.0, "PBEsol": 140.0}, {"member": "SrCuP (P6_3/mmc)", "note": "In r²SCAN and r²SCAN with spin–orbit coupling its Fermi surface is small, so a slight shift of its bands or slight doping could change these values greatly. It has a gap, or nearly one, in LAK and HSE06, so it may be no metal. A hybrid's coarse mesh can open a false gap. The mean Hall coefficient's sign depends on the scattering: r²SCAN's for equal paths is the opposite of that for equal times, and so may be wrong. In r²SCAN its bands' parts of the mean Hall coefficient for equal paths nearly cancel, so unequal scattering could change even its sign. In r²SCAN its ρλ differs 3.3-fold between directions, so a polycrystal's Hall coefficient can lie far from this mean. There's no value in LAK and HSE06.", "r²SCAN": 406.0, "PBEsol": 77.1, "r²SCAN with spin–orbit coupling": 374.0}, {"member": "BaCuP (P6_3/mmc)", "note": "In HSE06 its Fermi surface is small, so a slight shift of its bands or slight doping could change these values greatly. The mean Hall coefficient's sign depends on the scattering: r²SCAN's for equal paths is the opposite of that for equal times, and so may be wrong. In r²SCAN its bands' parts of the mean Hall coefficient for equal paths nearly cancel, so unequal scattering could change even its sign. In r²SCAN its ρλ differs 2-fold between directions, so a polycrystal's Hall coefficient can lie far from this mean.", "r²SCAN": 1.68, "PBEsol": -2.19, "LAK": 5.95, "HSE06": 503.0, "r²SCAN with spin–orbit coupling": -0.853}], "agreement": {"margin": 0.05, "all methods": {"on_each_member's_sign": {"agree": 2, "disagree": 1}, "on_each_pair's_order": {"agree": 3, "disagree": 0}}, "PBEsol against r²SCAN": {"on_each_member's_sign": {"agree": 2, "disagree": 1}, "on_each_pair's_order": {"agree": 3, "disagree": 0}, "mean_difference": -374.0, "mean_absolute_difference_as_percent_of_the_mean_size": 83.9, "mean_absolute_difference_in_changes_between_members_as_percent_of_their_mean_size": 84.7}, "r²SCAN with spin–orbit coupling against r²SCAN": {"on_each_member's_sign": {"agree": 1, "disagree": 1}, "on_each_pair's_order": {"agree": 1, "disagree": 0}, "mean_difference": -17.3, "mean_absolute_difference_as_percent_of_the_mean_size": 8.5, "mean_absolute_difference_in_changes_between_members_as_percent_of_their_mean_size": 7.3}}}, {"quantity": "the transverse magnetoresistance at 295 K, in 10 T and for a path of 10 nm, in %", "methods_and_checks": ["Plane-wave PAW DFT, on perfect crystals at zero pressure, some of which may really be disordered, or stable only at another pressure or temperature. The main method is r²SCAN. Every method takes the main one's 0 K lattice. The transport is semiclassical, and the scattering isn't calculated: all states are assumed to have equal paths. It's a mean over three axes at right angles, and has no lab check."], "members": [{"member": "CaCuP (P6_3/mmc)", "note": "In r²SCAN its Fermi surface is small, so a slight shift of its bands or slight doping could change these values greatly. It has a gap, or nearly one, in LAK and HSE06, so it may be no metal. A hybrid's coarse mesh can open a false gap. There's no value in LAK and HSE06.", "r²SCAN": 4.2, "PBEsol": 2.1}, {"member": "SrCuP (P6_3/mmc)", "note": "In r²SCAN and r²SCAN with spin–orbit coupling its Fermi surface is small, so a slight shift of its bands or slight doping could change these values greatly. It has a gap, or nearly one, in LAK and HSE06, so it may be no metal. A hybrid's coarse mesh can open a false gap. There's no value in LAK and HSE06.", "r²SCAN": 3.6, "PBEsol": 1.6, "r²SCAN with spin–orbit coupling": 3.6}, {"member": "BaCuP (P6_3/mmc)", "note": "In HSE06 its Fermi surface is small, so a slight shift of its bands or slight doping could change these values greatly.", "r²SCAN": 1.4, "PBEsol": 1.4, "LAK": 1.7, "HSE06": 6.9, "r²SCAN with spin–orbit coupling": 1.5}], "agreement": {"margin": 0.01, "all methods": {"on_each_member's_sign": {"agree": 3, "disagree": 0}, "on_each_pair's_order": {"agree": 3, "disagree": 0}}, "PBEsol against r²SCAN": {"on_each_member's_sign": {"agree": 3, "disagree": 0}, "on_each_pair's_order": {"agree": 3, "disagree": 0}, "mean_difference": -1.37, "mean_absolute_difference_as_percent_of_the_mean_size": 44.6, "mean_absolute_difference_in_changes_between_members_as_percent_of_their_mean_size": 75.0}, "r²SCAN with spin–orbit coupling against r²SCAN": {"on_each_member's_sign": {"agree": 2, "disagree": 0}, "on_each_pair's_order": {"agree": 1, "disagree": 0}, "mean_difference": 0.05, "mean_absolute_difference_as_percent_of_the_mean_size": 2.0, "mean_absolute_difference_in_changes_between_members_as_percent_of_their_mean_size": 4.5}}}]}